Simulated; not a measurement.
{"formula": "TlLuS2", "space_group": "R-3m", "property": "infrared spectrum", "method": {"name": "r²SCAN, from the harmonic vibrations at Γ and the Born charges", "program": "dft", "known_error": "In our tests of r²SCAN on 200 measured infrared and Raman lines of 41 crystals, half of the frequencies were within 1.6% and nine in ten within 7%, soft ones worst, but no intensity was compared with a measurement."}, "notes": ["By symmetry, the optical modes are A1g + Eg, seen in Raman spectra alone; and 2A2u + 2Eu, seen in infrared spectra alone.", "Only a few kinds of bond are examined in naming a mode's motion, so it may also stretch others.", "The lines are at their harmonic, transverse frequencies. Stability away from Γ wasn't calculated. Intensities are areas, averaged over directions and for a mole of the formula as it's written. A relative one has the largest as 100, and is null where symmetry forbids the line. Brackets give the direction of the field that is absorbed. Only the main shares of the kinetic energy are given.", "The values leave out spin–orbit coupling.", "The remaining notes are on the crystal's structure and ground state.", "The gap in r²SCAN is typically 20 to 30% too narrow, by our tests.", "With spin–orbit coupling a gap in r²SCAN is usually too narrow, so it needn't be nearer the real one than the gap without."], "values": {"infrared_active_lines": 4, "strongest_line_cm-1": 175, "its_intensity_km_per_mol": 1209, "total_intensity_km_per_mol": 1875, "highest_polar_longitudinal_frequency_cm-1": 289, "lines": [{"frequency_cm-1": 41, "symmetry": "Eu (⊥ c)", "relative_intensity": 2, "raman_active": false, "kinetic_energy": "Tl 54%, Lu 37%"}, {"frequency_cm-1": 67, "symmetry": "A2u (∥ c)", "relative_intensity": 15, "raman_active": false, "kinetic_energy": "Tl 52%, S 24%, Lu 23%"}, {"frequency_cm-1": 175, "symmetry": "Eu (⊥ c)", "relative_intensity": 100, "raman_active": false, "kinetic_energy": "S 76%, Lu 23%", "motion": "stretches Lu–S"}, {"frequency_cm-1": 212, "symmetry": "A2u (∥ c)", "relative_intensity": 38, "raman_active": false, "kinetic_energy": "S 61%, Lu 37%", "motion": "stretches Lu–S"}, {"frequency_cm-1": 219, "symmetry": "Eg", "relative_intensity": null, "raman_active": true, "kinetic_energy": "S 100%", "motion": "stretches Lu–S"}, {"frequency_cm-1": 283, "symmetry": "A1g", "relative_intensity": null, "raman_active": true, "kinetic_energy": "S 100%"}]}, "structure": {"cell": {"a": 3.924, "c": 22.548}, "sites": [["Tl", "3a", 0, 0, 0], ["Lu", "3b", 0, 0, 0.5], ["S", "6c", 0, 0, 0.2314]], "relaxed_in": "r²SCAN", "starting_structure": "a calculated one from the Materials Project"}, "ground_state": {"method": "r²SCAN", "program": "dft", "energy_above_hull_meV_per_atom": 0, "magnetic_order": "none"}, "notes_on_the_results": {"notes": ["The Born charges, as means over directions and each element's atoms, are 2.17 for Tl, 3.69 for Lu and −2.93 for S. A line's dipole needn't follow from the mean Born charges, since their principal values run from 1.65 to 3.22 for Tl and from 2.79 to 4.14 for Lu."]}, "run_times": {"this_property": ["r²SCAN DFPT Γ-point phonons, permittivity and Born charges with their ground state (4 atoms, 196 k-points, further k-points of its own for the field's response): 44 s on 4 vCPUs (AMD EPYC)."]}}